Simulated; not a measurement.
{"formula": "Mg3ZnS4", "space_group": "P-43m", "property": "self-trapping of a carrier as a small polaron", "of": {"carrier": "hole"}, "method": {"name": "r²SCAN supercell at one k-point, searched from several distortions in PBEsol, with the carrier's self-interaction avoided by taking its energy from an orbital of the distorted, neutral cell and its forces from a run with a twentieth of it, and corrected for the cell's size", "program": "VASP 6.6.1, with our DFT code for the permittivities, and pydefect 0.10.1 for the correction", "known_error": "In 34 cases in oxides and halides, of which only three were free holes, it agreed with measurement on whether a carrier traps itself."}, "notes": ["A starting distortion around a single atom was calculated for S, and for no other element.", "The remaining notes are on the crystal's structure and ground state.", "The gap in r²SCAN is typically 20 to 30% too narrow, by our tests."], "caution": "Some of these results are doubtful; see the notes after them.", "values": {"trapping_energy_eV": 0.0}, "structure": {"cell": {"a": 5.594}, "sites": [["Mg", "3c", 0, 0.5, 0.5], ["Zn", "1a", 0, 0, 0], ["S", "4e", 0.2437, 0.2437, 0.2437]], "relaxed_in": "r²SCAN", "starting_structure": "a calculated one from the Alexandria database"}, "ground_state": {"method": "r²SCAN", "program": "our DFT code", "energy_above_hull_meV_per_atom": 35, "magnetic_order": "none"}, "notes_on_the_results": {"notes": ["The supercell has 48 atoms, and its images lie 9.7 Å apart. In that cell, at one mean-value k-point, away from Γ, VASP relaxed three starting distortions with PBEsol, and then with r²SCAN the two lowest that stayed localised. In r²SCAN, at that k-point, the undistorted cell's highest filled orbital is 87% on S and 10% on Zn, counting only what lies within spheres about the atoms.", "No self-trapped hole was found. Held on a single S (one with 3 Mg and 1 Zn neighbours), it costs 0.07 eV more than a free hole at the valence-band top, and is on the verge of spreading out. So the trapping energy is given as 0, though that cost is within this method's error. A large polaron, wider than the cell, isn't ruled out."]}, "run_times": {"this_property": ["Our DFT code, r²SCAN single point (8 atoms, 54 k-points): 2 s on 4 vCPUs (AMD EPYC 9R45).", "Our DFT code, r²SCAN DFPT Γ-point phonons, permittivity and Born charges with their ground state (8 atoms, 54 k-points, further k-points of its own for the field's response): 38 s on 4 vCPUs (AMD EPYC).", "pydefect, finite-size charge corrections, 5 runs: 2 to 3 s each on 4 vCPUs (Intel Xeon), summing to 13 s."]}}